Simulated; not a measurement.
{"series": "Responses to fields and strains: ZrO2, in a cell of 32 formula units, as a (101) film", "what_changes": "the strain", "about": "These values are gathered from the members' own records, and the series may have further members that aren't given here. A pair of members is compared in the methods that have both. The methods disagree on it if two put it in opposite orders, each by more than any stated margin, and it's otherwise too close to tell if one is within that margin. Signs are counted likewise. A percentage is null where the mean size is within the margin. Agreement between methods doesn't show that they're right.", "quantities": [{"quantity": "the polar phase's static permittivity normal to the film", "methods_and_checks": ["DFT, for one domain at 0 K, from structures that the learned potential PET-MAD proposed. Each functional has its own relaxations. Against measurements, the static permittivity of stress-free cells in r²SCAN+rVV10 had errors of −31 to +145% (8 values) in HfO2 and its alloys and −11 to +27% (6 values) in ZrO2 and its alloys."], "members": [{"member": "-3%", "r²SCAN+rVV10": 25.7, "r²SCAN": 26.6, "PBEsol": 26.7, "LDA": 24.6}, {"member": "-2%", "r²SCAN+rVV10": 24.8, "r²SCAN": 25.5, "PBEsol": 25.7, "LDA": 23.9}, {"member": "-1%", "r²SCAN+rVV10": 24.3, "r²SCAN": 25.0, "PBEsol": 25.2, "LDA": 23.5}, {"member": "0%", "r²SCAN+rVV10": 24.1, "r²SCAN": 24.8, "PBEsol": 25.1, "LDA": 23.5}, {"member": "1%", "r²SCAN+rVV10": 24.4, "r²SCAN": 25.2, "PBEsol": 25.4, "LDA": 23.8}, {"member": "2%", "r²SCAN+rVV10": 25.4, "r²SCAN": 26.4, "PBEsol": 26.5, "LDA": 24.6}, {"member": "3%", "r²SCAN+rVV10": 29.1, "r²SCAN": 34.5, "PBEsol": 30.6, "LDA": 27.1}], "agreement": {"margin": 0.3, "all methods": {"on_each_member's_sign": {"agree": 7, "disagree": 0}, "on_each_pair's_order": {"agree": 16, "disagree": 0, "too_close_to_tell": 5}}, "r²SCAN against r²SCAN+rVV10": {"on_each_member's_sign": {"agree": 7, "disagree": 0}, "on_each_pair's_order": {"agree": 16, "disagree": 0, "too_close_to_tell": 5}, "mean_difference": 1.46, "mean_absolute_difference_as_percent_of_the_mean_size": 5.7, "mean_absolute_difference_in_changes_between_members_as_percent_of_their_mean_size": 79.3}, "PBEsol against r²SCAN+rVV10": {"on_each_member's_sign": {"agree": 7, "disagree": 0}, "on_each_pair's_order": {"agree": 16, "disagree": 0, "too_close_to_tell": 5}, "mean_difference": 1.06, "mean_absolute_difference_as_percent_of_the_mean_size": 4.2, "mean_absolute_difference_in_changes_between_members_as_percent_of_their_mean_size": 11.7}, "LDA against r²SCAN+rVV10": {"on_each_member's_sign": {"agree": 7, "disagree": 0}, "on_each_pair's_order": {"agree": 16, "disagree": 0, "too_close_to_tell": 5}, "mean_difference": -0.971, "mean_absolute_difference_as_percent_of_the_mean_size": 3.8, "mean_absolute_difference_in_changes_between_members_as_percent_of_their_mean_size": 28.2}}}, {"quantity": "the polar phase's e33, in C/m²", "methods_and_checks": ["DFT, for one domain at 0 K, from structures that the learned potential PET-MAD proposed. Each functional has its own relaxations. Signs are for an axis along the polarisation, as counted from the fluorite structure. This quantity wasn't checked against measurements in HfO2 or ZrO2."], "members": [{"member": "-3%", "r²SCAN+rVV10": -2.29, "r²SCAN": -2.1, "PBEsol": -2.18, "LDA": -2.47}, {"member": "-2%", "r²SCAN+rVV10": -2.02, "r²SCAN": -1.81, "PBEsol": -1.91, "LDA": -2.18}, {"member": "-1%", "r²SCAN+rVV10": -1.81, "r²SCAN": -1.62, "PBEsol": -1.71, "LDA": -1.95}, {"member": "0%", "r²SCAN+rVV10": -1.66, "r²SCAN": -1.49, "PBEsol": -1.56, "LDA": -1.78}, {"member": "1%", "r²SCAN+rVV10": -1.6, "r²SCAN": -1.46, "PBEsol": -1.5, "LDA": -1.67}, {"member": "2%", "r²SCAN+rVV10": -1.7, "r²SCAN": -1.68, "PBEsol": -1.61, "LDA": -1.68}, {"member": "3%", "r²SCAN+rVV10": -2.49, "r²SCAN": -3.7, "PBEsol": -2.49, "LDA": -2.05}], "agreement": {"margin": 0.015, "all methods": {"on_each_member's_sign": {"agree": 7, "disagree": 0}, "on_each_pair's_order": {"agree": 16, "disagree": 4, "too_close_to_tell": 1}}, "r²SCAN against r²SCAN+rVV10": {"on_each_member's_sign": {"agree": 7, "disagree": 0}, "on_each_pair's_order": {"agree": 20, "disagree": 1}, "mean_difference": -0.0414, "mean_absolute_difference_as_percent_of_the_mean_size": 15.7, "mean_absolute_difference_in_changes_between_members_as_percent_of_their_mean_size": 109.4}, "PBEsol against r²SCAN+rVV10": {"on_each_member's_sign": {"agree": 7, "disagree": 0}, "on_each_pair's_order": {"agree": 21, "disagree": 0}, "mean_difference": 0.0871, "mean_absolute_difference_as_percent_of_the_mean_size": 4.5, "mean_absolute_difference_in_changes_between_members_as_percent_of_their_mean_size": 8.7}, "LDA against r²SCAN+rVV10": {"on_each_member's_sign": {"agree": 7, "disagree": 0}, "on_each_pair's_order": {"agree": 17, "disagree": 3, "too_close_to_tell": 1}, "mean_difference": -0.03, "mean_absolute_difference_as_percent_of_the_mean_size": 8.3, "mean_absolute_difference_in_changes_between_members_as_percent_of_their_mean_size": 53.9}}}, {"quantity": "the polar phase's d33 with its plane clamped, in pm/V", "methods_and_checks": ["DFT, for one domain at 0 K, from structures that the learned potential PET-MAD proposed. Each functional has its own relaxations. Signs are for an axis along the polarisation, as counted from the fluorite structure. This quantity wasn't checked against measurements in HfO2 or ZrO2."], "members": [{"member": "-3%", "r²SCAN+rVV10": -7.66, "r²SCAN": -8.97, "PBEsol": -7.69, "LDA": -6.61}, {"member": "-2%", "r²SCAN+rVV10": -6.07, "r²SCAN": -6.86, "PBEsol": -6.04, "LDA": -5.26}, {"member": "-1%", "r²SCAN+rVV10": -4.97, "r²SCAN": -5.5, "PBEsol": -4.9, "LDA": -4.27}, {"member": "0%", "r²SCAN+rVV10": -4.14, "r²SCAN": -4.54, "PBEsol": -4.04, "LDA": -3.49}, {"member": "1%", "r²SCAN+rVV10": -3.46, "r²SCAN": -3.8, "PBEsol": -3.34, "LDA": -2.81}, {"member": "2%", "r²SCAN+rVV10": -2.87, "r²SCAN": -3.15, "PBEsol": -2.7, "LDA": -2.16}, {"member": "3%", "r²SCAN+rVV10": -2.03, "r²SCAN": -1.74, "PBEsol": -1.81, "LDA": -1.28}], "agreement": {"margin": 0.05, "all methods": {"on_each_member's_sign": {"agree": 7, "disagree": 0}, "on_each_pair's_order": {"agree": 21, "disagree": 0}}, "r²SCAN against r²SCAN+rVV10": {"on_each_member's_sign": {"agree": 7, "disagree": 0}, "on_each_pair's_order": {"agree": 21, "disagree": 0}, "mean_difference": -0.48, "mean_absolute_difference_as_percent_of_the_mean_size": 12.6, "mean_absolute_difference_in_changes_between_members_as_percent_of_their_mean_size": 24.2}, "PBEsol against r²SCAN+rVV10": {"on_each_member's_sign": {"agree": 7, "disagree": 0}, "on_each_pair's_order": {"agree": 21, "disagree": 0}, "mean_difference": 0.0971, "mean_absolute_difference_as_percent_of_the_mean_size": 2.4, "mean_absolute_difference_in_changes_between_members_as_percent_of_their_mean_size": 4.4}, "LDA against r²SCAN+rVV10": {"on_each_member's_sign": {"agree": 7, "disagree": 0}, "on_each_pair's_order": {"agree": 21, "disagree": 0}, "mean_difference": 0.76, "mean_absolute_difference_as_percent_of_the_mean_size": 17.1, "mean_absolute_difference_in_changes_between_members_as_percent_of_their_mean_size": 6.3}}}, {"quantity": "the tetragonal phase's static permittivity normal to the film, with its fourfold axis at about 45° to the film's normal", "methods_and_checks": ["DFT, for one domain at 0 K, from structures that the learned potential PET-MAD proposed. Each functional has its own relaxations. Against measurements, the static permittivity of stress-free cells in r²SCAN+rVV10 had errors of −31 to +145% (8 values) in HfO2 and its alloys and −11 to +27% (6 values) in ZrO2 and its alloys."], "members": [{"member": "-3%", "r²SCAN+rVV10": 36.9, "r²SCAN": 39.4, "PBEsol": 39.5, "LDA": 34.1}, {"member": "-2%", "r²SCAN+rVV10": 38.2, "r²SCAN": 42.2, "PBEsol": 40.6, "LDA": 34.1}, {"member": "-1%", "r²SCAN+rVV10": 39.3, "r²SCAN": 44.6, "PBEsol": 41.8, "LDA": 34.3}, {"member": "0%", "r²SCAN+rVV10": 40.6, "r²SCAN": 46.4, "PBEsol": 43.0, "LDA": 34.8}, {"member": "1%", "r²SCAN+rVV10": 40.9, "r²SCAN": 45.8, "PBEsol": 43.0, "LDA": 34.9}, {"member": "2%", "r²SCAN+rVV10": 38.4, "r²SCAN": 40.7, "PBEsol": 39.6, "LDA": 34.0}, {"member": "3%", "note": "In every method the tetragonal cell has distorted with the cell's own period, and only 0 to 50% of the Hf and Zr that could have eight bonds keep them. That can halve its permittivity.", "r²SCAN+rVV10": 26.2, "r²SCAN": 25.4, "PBEsol": 25.9, "LDA": 25.7}], "agreement": {"margin": 0.3, "all methods": {"on_each_member's_sign": {"agree": 7, "disagree": 0}, "on_each_pair's_order": {"agree": 14, "disagree": 0, "too_close_to_tell": 7}}, "r²SCAN against r²SCAN+rVV10": {"on_each_member's_sign": {"agree": 7, "disagree": 0}, "on_each_pair's_order": {"agree": 19, "disagree": 0, "too_close_to_tell": 2}, "mean_difference": 3.43, "mean_absolute_difference_as_percent_of_the_mean_size": 9.8, "mean_absolute_difference_in_changes_between_members_as_percent_of_their_mean_size": 53.6}, "PBEsol against r²SCAN+rVV10": {"on_each_member's_sign": {"agree": 7, "disagree": 0}, "on_each_pair's_order": {"agree": 18, "disagree": 0, "too_close_to_tell": 3}, "mean_difference": 1.84, "mean_absolute_difference_as_percent_of_the_mean_size": 5.2, "mean_absolute_difference_in_changes_between_members_as_percent_of_their_mean_size": 22.1}, "LDA against r²SCAN+rVV10": {"on_each_member's_sign": {"agree": 7, "disagree": 0}, "on_each_pair's_order": {"agree": 14, "disagree": 0, "too_close_to_tell": 7}, "mean_difference": -4.09, "mean_absolute_difference_as_percent_of_the_mean_size": 11.0, "mean_absolute_difference_in_changes_between_members_as_percent_of_their_mean_size": 44.5}}}, {"quantity": "the monoclinic phase's static permittivity normal to the film, with its long axis (when stress-free) at about 45° to the film's normal, its twofold axis in the film's plane and the normal within its acute angle", "methods_and_checks": ["DFT, for one domain at 0 K, from structures that the learned potential PET-MAD proposed. Each functional has its own relaxations. Against measurements, the static permittivity of stress-free cells in r²SCAN+rVV10 had errors of −31 to +145% (8 values) in HfO2 and its alloys and −11 to +27% (6 values) in ZrO2 and its alloys."], "members": [{"member": "-3%", "note": "In every method the monoclinic cell lies 37 to 40% of the way from the pure phase to the tetragonal phase, so its permittivity can be far from an undistorted one's.", "r²SCAN+rVV10": 22.0, "r²SCAN": 22.1, "PBEsol": 22.7, "LDA": 21.8}, {"member": "-2%", "note": "In every method the monoclinic cell lies 37 to 41% of the way from the pure phase to the tetragonal phase, so its permittivity can be far from an undistorted one's.", "r²SCAN+rVV10": 24.5, "r²SCAN": 24.5, "PBEsol": 24.5, "LDA": 23.7}, {"member": "-1%", "note": "In every method the monoclinic cell lies 38 to 42% of the way from the pure phase to the tetragonal phase, so its permittivity can be far from an undistorted one's.", "r²SCAN+rVV10": 32.0, "r²SCAN": 31.0, "PBEsol": 29.1}], "agreement": {"margin": 0.3, "all methods": {"on_each_member's_sign": {"agree": 3, "disagree": 0}, "on_each_pair's_order": {"agree": 3, "disagree": 0}}, "r²SCAN against r²SCAN+rVV10": {"on_each_member's_sign": {"agree": 3, "disagree": 0}, "on_each_pair's_order": {"agree": 3, "disagree": 0}, "mean_difference": -0.3, "mean_absolute_difference_as_percent_of_the_mean_size": 1.4, "mean_absolute_difference_in_changes_between_members_as_percent_of_their_mean_size": 11.0}, "PBEsol against r²SCAN+rVV10": {"on_each_member's_sign": {"agree": 3, "disagree": 0}, "on_each_pair's_order": {"agree": 3, "disagree": 0}, "mean_difference": -0.733, "mean_absolute_difference_as_percent_of_the_mean_size": 4.6, "mean_absolute_difference_in_changes_between_members_as_percent_of_their_mean_size": 36.0}, "LDA against r²SCAN+rVV10": {"on_each_member's_sign": {"agree": 2, "disagree": 0}, "on_each_pair's_order": {"agree": 1, "disagree": 0}, "mean_difference": -0.5, "mean_absolute_difference_as_percent_of_the_mean_size": 2.2, "mean_absolute_difference_in_changes_between_members_as_percent_of_their_mean_size": 24.0}}}, {"quantity": "the monoclinic phase's static permittivity normal to the film, with its long axis (when stress-free) at about 45° to the film's normal, its twofold axis in the film's plane and the normal within its obtuse angle", "methods_and_checks": ["DFT, for one domain at 0 K, from structures that the learned potential PET-MAD proposed. Each functional has its own relaxations. Against measurements, the static permittivity of stress-free cells in r²SCAN+rVV10 had errors of −31 to +145% (8 values) in HfO2 and its alloys and −11 to +27% (6 values) in ZrO2 and its alloys."], "members": [{"member": "2%", "r²SCAN+rVV10": 22.4, "r²SCAN": 22.4, "PBEsol": 22.8, "LDA": 21.6}, {"member": "3%", "r²SCAN+rVV10": 21.5, "r²SCAN": 21.7, "PBEsol": 22.1, "LDA": 20.9}], "agreement": {"margin": 0.2, "all methods": {"on_each_member's_sign": {"agree": 2, "disagree": 0}, "on_each_pair's_order": {"agree": 1, "disagree": 0}}, "r²SCAN against r²SCAN+rVV10": {"on_each_member's_sign": {"agree": 2, "disagree": 0}, "on_each_pair's_order": {"agree": 1, "disagree": 0}, "mean_difference": 0.1, "mean_absolute_difference_as_percent_of_the_mean_size": 0.5, "mean_absolute_difference_in_changes_between_members_as_percent_of_their_mean_size": 22.2}, "PBEsol against r²SCAN+rVV10": {"on_each_member's_sign": {"agree": 2, "disagree": 0}, "on_each_pair's_order": {"agree": 1, "disagree": 0}, "mean_difference": 0.5, "mean_absolute_difference_as_percent_of_the_mean_size": 2.3, "mean_absolute_difference_in_changes_between_members_as_percent_of_their_mean_size": 22.2}, "LDA against r²SCAN+rVV10": {"on_each_member's_sign": {"agree": 2, "disagree": 0}, "on_each_pair's_order": {"agree": 1, "disagree": 0}, "mean_difference": -0.7, "mean_absolute_difference_as_percent_of_the_mean_size": 3.2, "mean_absolute_difference_in_changes_between_members_as_percent_of_their_mean_size": 22.2}}}]}